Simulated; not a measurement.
{"formula": "ZnV4(PO4)6", "space_group": "P-1", "property": "relaxed structure and formation energy", "method": {"name": "r²SCAN+U (U = 1 eV on V)", "program": "dft", "known_error": "On oxides and halides with a U in our tests, it missed measured formation enthalpies by 0.03 eV per atom and volumes by 1% on average. Its competing phases and elements may have used any of our builds. Put on one zero, their energies agreed within 0.13 meV per atom in nine of ten, but about one magnetic run in fifty ended in another state."}, "notes": ["A learned potential took the relaxation's first steps, and DFT finished it. No distortion of lower symmetry was looked for, except any that an order of spins or orbitals brings, so the crystal may be unstable against one.", "The hull is built from a list of measured and predicted phases of these elements, in the same method. Most of those were relaxed by a learned potential and then loosely by DFT, which in a few left the potential's cell as it was.", "The energies of the metals with a U, and of O₂, F₂ and Cl₂, each have a shift that is fitted to measured formation enthalpies.", "A label such as V1 counts that element's sites, in the structure's order.", "The formation energy is relative to hcp Zn, V's fitted energy, black P (measured enthalpies usually start from red P or else from white P, which lies higher) and O₂'s fitted energy.", "Its gap is called direct or indirect in the zone of the magnetic cell, which is twice as large as the crystal's primitive cell and folds its bands.", "In our tests on six oxides and oxyhalides of Ti or V with one d electron, the gap in r²SCAN with a U was 0.1 to 0.7 eV too narrow in three, but about 0.8 too wide in the three whose measured gaps are only 0.1 to 0.2 eV.", "r²SCAN+U can choose the wrong magnetic order, or give one to a crystal that really has none.", "A U can give moments to a compound with one d electron that really has none, as it does the metal SrVO₃, and VO₂, whose ions really pair."], "caution": "Some of these results are doubtful; see the notes after them.", "structure": {"cell": {"a": 6.153, "b": 8.151, "c": 9.34, "alpha": 109.66, "beta": 105.72, "gamma": 101.8}, "sites": [["Zn", "1a", 0, 0, 0], ["V", "2i", 0.058, 0.7163, 0.5216], ["V", "2i", 0.3725, 0.4779, 0.1162], ["P", "2i", 0.1133, 0.6103, 0.8385], ["P", "2i", 0.2082, 0.1615, 0.7559], ["P", "2i", 0.3797, 0.2443, 0.3463], ["O", "2i", 0.0059, 0.1923, 0.6418], ["O", "2i", 0.0789, 0.5453, 0.6525], ["O", "2i", 0.0983, 0.5108, 0.1468], ["O", "2i", 0.1482, 0.8101, 0.9102], ["O", "2i", 0.1956, 0.9627, 0.6966], ["O", "2i", 0.2125, 0.2322, 0.9344], ["O", "2i", 0.2326, 0.2976, 0.4569], ["O", "2i", 0.2522, 0.0544, 0.2146], ["O", "2i", 0.3285, 0.5572, 0.9224], ["O", "2i", 0.3678, 0.7272, 0.5369], ["O", "2i", 0.4191, 0.3852, 0.2728], ["O", "2i", 0.4476, 0.2816, 0.762]], "relaxed_in": "r²SCAN+U (U = 1 eV on V)", "before_relaxation": {"source": "a calculated one from the Materials Project", "space_group": "P-1", "cell": {"a": 6.246, "b": 8.231, "c": 9.463, "alpha": 109.37, "beta": 106.51, "gamma": 101.06}, "sites": [["Zn", "1a", 0, 0, 0], ["V", "2i", 0.0556, 0.7176, 0.5217], ["V", "2i", 0.3763, 0.4785, 0.1188], ["P", "2i", 0.1085, 0.6065, 0.8363], ["P", "2i", 0.2164, 0.1607, 0.7605], ["P", "2i", 0.3819, 0.2406, 0.3473], ["O", "2i", 0.0158, 0.1957, 0.6469], ["O", "2i", 0.0779, 0.5445, 0.6528], ["O", "2i", 0.1021, 0.5139, 0.1523], ["O", "2i", 0.1457, 0.8054, 0.9109], ["O", "2i", 0.1998, 0.9625, 0.6994], ["O", "2i", 0.2203, 0.2278, 0.9381], ["O", "2i", 0.2363, 0.2946, 0.4568], ["O", "2i", 0.2555, 0.0521, 0.2167], ["O", "2i", 0.3246, 0.5512, 0.9194], ["O", "2i", 0.3666, 0.7311, 0.5339], ["O", "2i", 0.425, 0.3795, 0.2725], ["O", "2i", 0.454, 0.276, 0.7656]]}}, "values": {"formation_energy_eV_per_atom": -2.409, "energy_above_hull_meV_per_atom": 34, "band_gap_eV": 1.14, "gap_is_direct": false, "least_direct_gap_eV": 1.2, "density_g_per_cm3": 3.47, "volume_Å3_per_atom": 11.47, "magnetic_order": "antiferromagnetic", "kind_of_order_is_decided_in_this_method": true, "net_moment_μB_per_formula_unit": 0.0, "dimensions_of_bonding": 3, "is_polar": false, "nearest_neighbours_Å": {"P–O": 1.48, "V–O": 1.81, "Zn–O": 2.01}, "neighbours": {"Zn": "6 O (4 at 2.01 and 2 at 2.42 Å) [ZnO₆ octahedron, uneven bonds, angles 82 to 98°]", "V1 and V2": "6 O at 1.81 to 2.14 Å [VO₆ octahedron, uneven bonds, angles 75 to 103°]", "P1, P2 and P3": "4 O at 1.48 to 1.57 Å", "O1, O3, O5, O7, O10, O11 and O12": "1 P at 1.50 to 1.57 Å and 1 V at 1.81 to 1.94 Å (P–O–V 132 to 158°)", "O2 and O9": "1 P at 1.57 Å and 2 V at 2.02 to 2.14 Å", "O4 and O8": "1 P at 1.48 to 1.49 Å and 1 Zn at 2.01 Å (P–O–Zn 123 to 145°)", "O6": "1 P at 1.56 Å, 1 V at 1.97 Å (P–O–V 130°) and 1 Zn at 2.42 Å"}, "shortest_distances_of_other_pairs_Å": {"V–V": 3.07, "Zn–V": 3.71}, "lowest_mixture_of_other_formulas": [{"formula": "VO(PO4)", "space_group": "P4/n", "share_of_atoms": 0.3, "formation_energy_eV_per_atom": -2.397, "structure_is_from": "the Materials Project"}, {"formula": "VP2O7", "space_group": "P-1", "share_of_atoms": 0.286, "formation_energy_eV_per_atom": -2.462, "structure_is_from": "Alexandria"}, {"formula": "VPO4", "space_group": "Cmcm", "share_of_atoms": 0.257, "formation_energy_eV_per_atom": -2.574, "structure_is_from": "the Materials Project"}, {"formula": "Zn2P2O7", "space_group": "Pbcm", "share_of_atoms": 0.157, "formation_energy_eV_per_atom": -2.282, "structure_is_from": "the Materials Project"}], "energy_above_that_mixture_meV_per_atom": 34}, "notes_on_the_results": {"notes": ["Through its 6 O, Zn shares corners with 2 V and 6 P. Through its 6 O, V1 shares an edge with 1 V, and corners with 6 P. Through its 6 O, V2 shares an edge with 1 V, and corners with 1 Zn and 6 P. Through its 4 O, P1 shares corners with 1 Zn and 5 V. Through its 4 O, P2 shares corners with 1 Zn and 4 V. Through its 4 O, P3 shares corners with 1 Zn and 3 V.", "The Zn₂P₂O₇ in the mixture lies 3 meV per atom below a measured form, which is in space group C2/c (COD 2310787).", "No other structure of this formula was found to lie lower.", "Occupations of the d shells' natural orbitals, out of 1 for each spin, with U = 1 eV on V: V1, majority 0.99, 0.32, 0.27, 0.25, 0.24 and minority 0.28, 0.25, 0.18 × 2, 0.10; V2, majority 0.98, 0.32, 0.28, 0.26, 0.23 and minority 0.28, 0.26, 0.20, 0.18, 0.11.", "The electrons with a U may settle in several states, and this is the lowest that a search found in this cell."]}, "run_times": {"relaxation_and_ground_state": ["The learned potential PET-OMat, first guess at the structure, which DFT may not use (35 atoms): 18 s on 4 vCPUs (AMD EPYC).", "r²SCAN+U single point, 49 runs: from 11 s (35 atoms, 60 k-points, light settings) to 1.8 min (70 atoms, 48 k-points, spin-polarised) on 16 vCPUs, summing to 30 min.", "r²SCAN+U search for the lowest filling of the orbitals, 2 runs (spin-polarised, light settings): 37 s (70 atoms, 6 k-points) and 82 s (35 atoms, 12 k-points) on 16 vCPUs (AMD EPYC).", "r²SCAN+U relaxation, 3 runs (spin-polarised): from 50 s (70 atoms, 12 k-points, 6 steps) to 73 s (35 atoms, 60 k-points, 7 steps) on 16 vCPUs (AMD EPYC), summing to 3.1 min.", "r²SCAN+U single point with band energies, 2 runs (70 atoms, 48 k-points, spin-polarised): 90 s (bands at 37 k-points) and 2.3 min (bands at 61 k-points) on 16 vCPUs (AMD EPYC).", "Together these used 11 vCPU-hours."]}}